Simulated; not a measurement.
{"material": "YRh on F-terminated diamond(001)", "family": "contacts to diamond", "design": {"semiconductor": "diamond", "face": "(001)", "contact": "YRh", "termination": "F"}, "name": "YRh on F-terminated diamond(001)", "semiconductor": "diamond", "semiconductor_face": "(001)", "contact": "YRh", "contact_structure": "relaxed from COD 2310893", "contact_space_group": "Pm-3m", "spin": "none, so any magnetic order is left out", "terminating_element": "F", "segregated_element": null, "method": "Periodic cells of alternating semiconductor and contact, each with two interfaces and its own orientation of the contact, which takes the strain. The learned potential PET-MAD chose each cell's endings and arrangement. Our DFT code then relaxed all but the semiconductor's middle in r²SCAN (PAW, 480 eV). A barrier joins r²SCAN's Fermi level to the bulk's HSE06 band edges through the electrostatic potential in that middle, with spin–orbit coupling in the valence edge. It and the interface energy are means of the cell's two interfaces. The interface energy is against the bulk semiconductor and the strained contact, whose strain energy is the learned potential's, at the chemical potentials given, which are in the middle of any range that is left free, and against the pure element for any added atoms. That with no reservoir has each cell at the potentials that favour it least, of those that the two crystals allow. A relaxation has settled once its forces are under 0.12 eV/Å and the next step promises under 0.03 eV, or once they are under 0.35 eV/Å and two steps have gained under 0.03 eV.", "check_against_measurements": {"summary": "This method failed its comparison with measurements on such contacts. Against published hole barriers of 38 contacts on bare or terminated diamond, it was 0.62 eV off (root mean square), and 0.31 eV too high on average. The difference between two contacts or terminations was 0.66 eV off, which ties with the 0.67 eV of predicting none. Compounds and interface energies are unchecked. That comparison came before terminated faces were made to keep their order, and a rerun of most of those cases was no better. The calculated gap is 5.30 eV, against a measured 5.47 (as quoted by Baumann and Nemanich, Journal of Applied Physics 83, 2072, 1998). So these values are this method's, and aren't known to be a real contact's.", "properties": {}}, "notes": ["with one cell, the barrier is that of the arrangement found, and another search could give a different one", "the interface energy includes the added atoms' binding, against their own gas or crystal, so it can be negative", "every interface is clean and at 0 K; the search lets the outer 3 to 4 Å of each crystal mix, which for a reactive metal can take up most or all of the contact, as that may be only 11 Å thick", "the search is short and can miss the lowest arrangement, and the barriers have no image lowering or band bending", "the k-mesh is shifted to leave out the zone's centre, so states at a band's very edge aren't sampled; a negative barrier means that the Fermi level lies in the band, and its size is rough", "VASP supplied the band edges' small steps from the k-mesh to the true extrema, and the spin–orbit shift", "each face has one terminating atom for each of its outer atoms, and the search favoured arrangements that keep that layer on it under the contact"], "electron_barrier_eV": 0.44, "hole_barrier_eV": 4.86, "hse06_band_gap_eV": 5.3, "interface_energy_J_per_m2": -2.99, "interface_energy_with_no_reservoir_J_per_m2": -2.42, "values_are": "means over the cells", "cells_without_a_result": 0, "barrier_standard_error_eV": 0.23, "barrier_standard_error_is": "from the 0.23 eV by which such a contact's cells usually scatter", "chemical_potentials_against_the_elements_eV": {"C": 0.0, "Y": -0.89, "Rh": -0.89}, "cells": [{"contact_face": "(100)", "contact_strains_percent": [4.2, 4.2], "area_angstrom2": 25.4, "formula": "C84F8Rh8Y10", "electron_barrier_eV": 0.44, "hole_barrier_eV": 4.86, "interface_energy_J_per_m2": -2.99, "k_mesh": [6, 6, 1], "largest_force_eV_per_angstrom": 0.303, "relaxation_settled": true, "thickest_mixed_layer_angstrom": 0.0, "contact_atoms": 18, "contact_atoms_over_3.6_angstrom_from_the_semiconductors": 18, "structure_from_the_learned_potential": {"lattice_angstrom": [[5.035, 0.0, 0.0], [0.0, 5.035, 0.0], [0.017, 2.518, 37.582]], "species": ["Rh", "Rh", "Y", "Y", "F", "F", "F", "F", "C", "C", "C", "C", "C", "C", "C", "C", "C", "C", "C", "C", "C", "C", "C", "C", "C", "C", "C", "C", "C", "C", "C", "C", "C", "C", "C", "C", "C", "C", "C", "C", "C", "C", "C", "C", "C", "C", "C", "C", "C", "C", "C", "C", "C", "C", "C", "C", "C", "C", "C", "C", "C", "C", "C", "C", "C", "C", "C", "C", "C", "C", "C", "C", "C", "C", "C", "C", "C", "C", "C", "C", "C", "C", "C", "C", "C", "C", "C", "C", "C", "C", "C", "C", "F", "F", "F", "F", "Y", "Y", "Rh", "Rh", "Y", "Y", "Rh", "Rh", "Y", "Y", "Rh", "Rh", "Y", "Y"], "cartesian_positions_angstrom": [[2.516, 3.795, -12.829], [-0.002, 1.276, -12.813], [2.513, 1.278, -11.355], [-0.006, 3.797, -11.346], [1.251, 2.532, -9.248], [1.26, 5.028, -9.245], [3.787, 5.031, -9.24], [3.794, 2.532, -9.234], [1.256, 2.969, -7.904], [1.255, 4.583, -7.903], [3.775, 4.58, -7.899], [3.776, 2.972, -7.894], [2.515, 4.975, -7.146], [5.037, 2.583, -7.139], [2.517, 2.582, -7.147], [-0.003, 4.973, -7.14], [2.517, 1.263, -6.312], [-0.005, 1.261, -6.308], [2.52, 3.777, -6.156], [5.036, 3.777, -6.15], [3.774, 1.26, -5.381], [1.258, 1.26, -5.382], [1.261, 3.779, -5.295], [3.775, 3.772, -5.297], [3.776, 0.006, -4.451], [1.261, 2.513, -4.449], [1.259, 0.009, -4.449], [3.775, 2.508, -4.446], [2.518, 2.518, -3.561], [2.518, 0.0, -3.561], [0.0, 2.518, -3.561], [0.0, 0.0, -3.561], [2.518, 3.777, -2.67], [2.518, 1.259, -2.67], [0.0, 3.777, -2.67], [0.0, 1.259, -2.67], [3.777, 1.259, -1.78], [3.777, 3.777, -1.78], [1.259, 1.259, -1.78], [1.259, 3.777, -1.78], [3.777, 2.518, -0.89], [3.777, 5.036, -0.89], [1.259, 2.518, -0.89], [1.259, 5.036, -0.89], [0.0, 0.0, 0.0], [0.0, 2.518, 0.0], [2.518, 0.0, 0.0], [2.518, 2.518, 0.0], [0.0, 1.259, 0.89], [0.0, 3.777, 0.89], [2.518, 1.259, 0.89], [2.518, 3.777, 0.89], [1.259, 3.777, 1.78], [1.259, 1.259, 1.78], [3.777, 3.777, 1.78], [3.777, 1.259, 1.78], [1.259, 0.0, 2.67], [1.259, 2.518, 2.67], [3.777, 0.0, 2.67], [3.777, 2.518, 2.67], [2.518, 2.518, 3.561], [2.518, 0.0, 3.561], [5.036, 2.518, 3.561], [5.036, 0.0, 3.561], [5.038, 3.776, 4.445], [5.042, 1.26, 4.447], [2.521, 3.776, 4.456], [2.52, 1.259, 4.456], [1.25, 1.264, 5.34], [1.248, 3.777, 5.333], [3.794, 1.258, 5.335], [3.794, 3.774, 5.335], [1.248, 2.521, 6.223], [1.243, 5.036, 6.218], [3.788, 5.036, 6.22], [3.796, 2.515, 6.222], [2.515, -0.002, 7.058], [2.521, 2.523, 7.059], [5.04, 2.517, 7.162], [5.034, 5.036, 7.16], [2.522, 3.78, 7.919], [2.521, 1.262, 7.916], [5.04, 3.774, 8.088], [0.003, 1.259, 8.086], [3.714, 3.776, 8.907], [1.332, 3.775, 8.908], [3.713, 1.259, 8.908], [1.325, 1.26, 8.91], [1.719, 0.001, 9.662], [3.323, -0.001, 9.666], [3.322, 2.517, 9.664], [1.714, 2.517, 9.668], [3.771, 2.535, 11.007], [1.27, 0.01, 11.005], [1.274, 2.518, 11.014], [3.783, -0.01, 11.008], [2.513, 3.771, 13.099], [5.031, 1.253, 13.105], [0.0, 3.779, 14.568], [2.519, 1.261, 14.584], [2.529, 3.787, 16.372], [0.011, 1.269, 16.374], [0.01, 3.786, 17.996], [2.527, 1.269, 18.001], [2.53, 3.79, 19.67], [0.013, 1.272, 19.672], [0.014, 3.791, 21.344], [2.532, 1.274, 21.34], [2.535, 3.796, 22.966], [0.018, 1.279, 22.97]]}, "structure_relaxed_in_r2scan": {"lattice_angstrom": [[5.035, 0.0, 0.0], [0.0, 5.035, 0.0], [0.008, 2.517, 37.796]], "species": ["Rh", "Rh", "Y", "Y", "F", "F", "F", "F", "C", "C", "C", "C", "C", "C", "C", "C", "C", "C", "C", "C", "C", "C", "C", "C", "C", "C", "C", "C", "C", "C", "C", "C", "C", "C", "C", "C", "C", "C", "C", "C", "C", "C", "C", "C", "C", "C", "C", "C", "C", "C", "C", "C", "C", "C", "C", "C", "C", "C", "C", "C", "C", "C", "C", "C", "C", "C", "C", "C", "C", "C", "C", "C", "C", "C", "C", "C", "C", "C", "C", "C", "C", "C", "C", "C", "C", "C", "C", "C", "C", "C", "C", "C", "F", "F", "F", "F", "Y", "Y", "Rh", "Rh", "Y", "Y", "Rh", "Rh", "Y", "Y", "Rh", "Rh", "Y", "Y"], "cartesian_positions_angstrom": [[2.517, 3.788, -12.958], [-0.001, 1.27, -12.952], [2.517, 1.271, -11.511], [-0.002, 3.788, -11.498], [1.242, 2.52, -9.233], [1.266, 5.033, -9.238], [3.778, 5.035, -9.243], [3.805, 2.516, -9.239], [1.263, 3.002, -7.891], [1.262, 4.565, -7.893], [3.779, 4.558, -7.896], [3.783, 2.993, -7.891], [2.522, 4.959, -7.132], [5.042, 2.598, -7.129], [2.522, 2.604, -7.13], [0.002, 4.951, -7.129], [2.514, 1.263, -6.322], [-0.003, 1.257, -6.317], [2.518, 3.782, -6.141], [5.039, 3.775, -6.139], [3.77, 1.26, -5.391], [1.258, 1.259, -5.393], [1.261, 3.778, -5.291], [3.779, 3.775, -5.294], [3.776, 0.006, -4.452], [1.259, 2.511, -4.45], [1.259, 0.009, -4.45], [3.777, 2.512, -4.45], [2.518, 2.518, -3.561], [2.518, 0.0, -3.561], [0.0, 2.518, -3.561], [0.0, 0.0, -3.561], [2.518, 3.777, -2.67], [2.518, 1.259, -2.67], [0.0, 3.777, -2.67], [0.0, 1.259, -2.67], [3.777, 1.259, -1.78], [3.777, 3.777, -1.78], [1.259, 1.259, -1.78], [1.259, 3.777, -1.78], [3.777, 2.518, -0.89], [3.777, 5.036, -0.89], [1.259, 2.518, -0.89], [1.259, 5.036, -0.89], [0.0, 0.0, 0.0], [0.0, 2.518, 0.0], [2.518, 0.0, 0.0], [2.518, 2.518, 0.0], [0.0, 1.259, 0.89], [0.0, 3.777, 0.89], [2.518, 1.259, 0.89], [2.518, 3.777, 0.89], [1.259, 3.777, 1.78], [1.259, 1.259, 1.78], [3.777, 3.777, 1.78], [3.777, 1.259, 1.78], [1.259, 0.0, 2.67], [1.259, 2.518, 2.67], [3.777, 0.0, 2.67], [3.777, 2.518, 2.67], [2.518, 2.518, 3.561], [2.518, 0.0, 3.561], [5.036, 2.518, 3.561], [5.036, 0.0, 3.561], [5.04, 3.777, 4.442], [5.043, 1.259, 4.443], [2.522, 3.777, 4.452], [2.52, 1.259, 4.453], [1.25, 1.264, 5.342], [1.25, 3.777, 5.337], [3.795, 1.252, 5.336], [3.795, 3.771, 5.337], [1.251, 2.523, 6.231], [1.248, 5.036, 6.224], [3.795, 5.029, 6.225], [3.796, 2.512, 6.225], [2.521, 0.0, 7.057], [2.525, 2.518, 7.066], [5.039, 2.515, 7.174], [5.04, 5.033, 7.173], [2.519, 3.781, 7.912], [2.522, 1.256, 7.912], [5.039, 3.774, 8.098], [0.003, 1.257, 8.097], [3.696, 3.775, 8.902], [1.344, 3.776, 8.906], [3.699, 1.26, 8.906], [1.343, 1.257, 8.904], [1.739, -0.001, 9.663], [3.297, -0.0, 9.658], [3.295, 2.518, 9.662], [1.734, 2.516, 9.665], [3.778, 2.523, 11.012], [1.257, -0.012, 11.017], [1.252, 2.53, 11.017], [3.775, -0.009, 11.014], [2.519, 3.777, 13.218], [5.037, 1.257, 13.229], [0.002, 3.778, 14.676], [2.52, 1.26, 14.684], [2.521, 3.781, 16.477], [0.003, 1.263, 16.485], [0.004, 3.782, 18.096], [2.522, 1.264, 18.097], [2.523, 3.784, 19.748], [0.005, 1.266, 19.756], [0.006, 3.785, 21.406], [2.524, 1.267, 21.406], [2.525, 3.786, 23.022], [0.008, 1.269, 23.031]]}}], "notes_on_the_results": {"notes": ["the search could add or remove atoms at the chemical potentials given, as if from a reservoir, and the interface energy includes what that gained; had the two crystals been their only source, with pure elements left over, the same cells would give −2.42 J/m², or less if those elements reacted in turn"]}, "run_times": ["structure search with the learned potential PET-MAD, 2 runs (110 to 193 atoms): 1,204 to 1,946 s each on 16 vCPUs (AMD EPYC).", "r²SCAN relaxation in our DFT code (110 atoms): 223 s on 16 vCPUs (Intel Xeon).", "r²SCAN single point in our DFT code (110 atoms): 371 s on 16 vCPUs (Intel Xeon)."]}